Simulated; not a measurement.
{"formula": "NdPdGe2", "space_group": "Cmcm", "property": "orbital make-up of the electronic states", "method": {"name": "r²SCAN, with Löwdin's projections of the states", "program": "our DFT code", "known_error": "In our tests on 61 crystals, our DFT code and VASP agreed within 0.05 eV on a centre and 1 point on a share nine times in ten, but another choice of orbitals often changes a share by 10 to 60% of itself, and typically moves a centre by 0.1 eV, or by 0.3 for an early metal's d and 0.7 for a metal's p."}, "notes": ["Our DFT code projects the states on free atoms' orbitals, made orthogonal by Löwdin's method, and our own script averages over energy, so counts and shares are approximate.", "A shell's centre is the mean energy of the middle 80% of its filled states, over all its element's atoms, and its marks are the means around their 10% and 90% points. Its count includes its share of the bonds, so a formally empty shell has one too.", "Energies are from the Fermi level, and states are counted down to −12 eV, or −17 for Nd 5d, Ge 4s and Ge 4p. A shell may have gaps between its marks, so its centre is a mean and needn't be a level. Weight in a distant band can pull a mark far out, and the centre too.", "Densities of states are of both spins, and are converged to about 5%, except beside narrow peaks and in dips. Those at the Fermi level are averaged over about 0.1 eV, so beside a steep edge they take in its tail.", "The rest of the states lies in shells that aren't named, such as most elements' outer s, or in no orbital, as between the atoms. Most metals' empty p shells aren't projected on, so their neighbours' counts and shares take in part of that weight.", "The d shell of Nd is wide enough to take in part of the neighbours' states, so its weight in the filled states and at the Fermi level can be too high.", "The remaining notes are on the crystal's structure and ground state.", "Nd is calculated as trivalent, with its 4f electrons held in the core, so their moment and levels are left out. Its PAW file is pslibrary's, regenerated with an added f projector that was set by agreement with VASP."], "structure": {"cell": {"a": 4.3, "b": 17.311, "c": 4.395}, "sites": [["Nd", "4c", 0, 0.1073, 0.25], ["Pd", "4c", 0, 0.3236, 0.25], ["Ge", "4c", 0, 0.4644, 0.25], ["Ge", "4c", 0, 0.7481, 0.25]], "relaxed_in": "r²SCAN", "starting_structure": "a calculated one from the Materials Project"}, "values": {"filled_shells": {"Nd 5d": {"electrons_per_atom": 2.1, "centre_eV": -2.44, "lower_mark_eV": -7.8, "upper_mark_eV": -0.4}, "Pd 4d": {"electrons_per_atom": 9.2, "centre_eV": -3.99, "lower_mark_eV": -5.6, "upper_mark_eV": -2.2}, "Ge 4s": {"electrons_per_atom": 1.4, "centre_eV": -8.87, "lower_mark_eV": -10.9, "upper_mark_eV": -3.0}, "Ge 4p": {"electrons_per_atom": 2.8, "centre_eV": -3.24, "lower_mark_eV": -6.9, "upper_mark_eV": -0.8}}, "states_at_the_fermi_level_per_eV_per_atom": 0.33, "mean_states_per_eV_per_atom_in_ranges_from_the_fermi_level": {"−1.5 to 0 eV": 0.48, "−0.3 to 0 eV": 0.33, "0 to 0.3 eV": 0.35, "0 to 1.5 eV": 0.32}, "shares_at_the_fermi_level_percent": {"Ge 4p": 37, "Nd 5d": 34, "Pd 4d": 17, "Ge 4s": 7, "the rest": 5}, "states_at_the_fermi_level_per_eV_per_atom_of_its_element": {"Nd 5d": 0.45, "Pd 4d": 0.22, "Ge 4s": 0.048, "Ge 4p": 0.25}}, "ground_state": {"method": "r²SCAN", "program": "our DFT code", "energy_above_hull_meV_per_atom": 6, "magnetic_order_without_4f_moments": "none"}, "notes_on_the_results": {"notes": ["Within 1.5 eV of the Fermi level the density of states, per eV and atom and averaged over about 0.1 eV, is highest (0.60) at −1.40 eV. Within 1.5 eV of the Fermi level it is lowest (0.27) at +0.90 eV."]}, "run_times": {"this_property": ["Our DFT code, r²SCAN single point with density of states (8 atoms, 648 k-points, 3,840-point k-mesh for the density of states): 41 s on 16 vCPUs (AMD EPYC)."]}}